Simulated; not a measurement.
{"series": "Capture at the (0/-1) level of Mo on a group-IV site, in several hosts", "what_changes": "the host", "about": "These values are gathered from the members' own records, and the series may have further members that aren't given here. A pair of members is compared in the methods that have both. The methods disagree on it if two put it in opposite orders, each by more than any stated margin, and it's otherwise too close to tell if one is within that margin. Signs are counted likewise. A percentage is null where the mean size is within the margin. Agreement between methods doesn't show that they're right.", "quantities": [{"quantity": "the level above the valence band, in eV", "methods_and_checks": ["DFT, in supercells of 120 to 224 sites, with the screened hybrid HSE06, r²SCAN with 1/ε∞ of exact exchange (DD-r²SCAN), the middle-range hybrid HISS and plain r²SCAN. Each has its own band edges and its own curves, along the line between the two charges' minima. A small v is a vacancy. HSE06's levels passed their lab check, missing 55 measured ones, mostly in Si, Ge and GaN, by 0.13 eV on average (10% of the gap), while HISS's and r²SCAN's failed it. HSE06's differences within a host missed by 0.14 eV, nearly their own mean size, its only three in oxides were about 0.4 eV too shallow, and no gate oxide or silicon nitride was checked."], "members": [{"member": "Mo_Ge in germanium", "note": "Its own record has further notes. It's outside the gap in DD-r²SCAN and r²SCAN.", "HSE06": 0.72, "DD-r²SCAN": 0.71, "HISS": 0.97, "r²SCAN": 0.55}, {"member": "Mo_Si in silicon", "note": "It's outside the gap in HISS and r²SCAN.", "HSE06": 1.11, "DD-r²SCAN": 1.11, "HISS": 1.45, "r²SCAN": 0.83}, {"member": "Mo_Si in 4H-SiC", "note": "It lies on the quasi-cubic site of Si. Its own record has further notes. It's outside the gap in r²SCAN.", "HSE06": 3.07, "DD-r²SCAN": 3.25, "HISS": 3.4, "r²SCAN": 2.71}, {"member": "Mo_C in diamond", "HSE06": 4.04, "DD-r²SCAN": 4.27, "HISS": 4.55, "r²SCAN": 3.54}], "agreement": {"margin": 0.03, "all methods": {"on_each_member's_sign": {"agree": 4, "disagree": 0}, "on_each_pair's_order": {"agree": 6, "disagree": 0}}, "DD-r²SCAN against HSE06": {"on_each_member's_sign": {"agree": 4, "disagree": 0}, "on_each_pair's_order": {"agree": 6, "disagree": 0}, "mean_difference": 0.1, "mean_absolute_difference_as_percent_of_the_mean_size": 4.7, "mean_absolute_difference_in_changes_between_members_as_percent_of_their_mean_size": 7.6}, "HISS against HSE06": {"on_each_member's_sign": {"agree": 4, "disagree": 0}, "on_each_pair's_order": {"agree": 6, "disagree": 0}, "mean_difference": 0.357, "mean_absolute_difference_as_percent_of_the_mean_size": 16.0, "mean_absolute_difference_in_changes_between_members_as_percent_of_their_mean_size": 6.6}, "r²SCAN against HSE06": {"on_each_member's_sign": {"agree": 4, "disagree": 0}, "on_each_pair's_order": {"agree": 6, "disagree": 0}, "mean_difference": -0.328, "mean_absolute_difference_as_percent_of_the_mean_size": 14.7, "mean_absolute_difference_in_changes_between_members_as_percent_of_their_mean_size": 9.0}}}, {"quantity": "the mean of the two charges' relaxation energies, in eV", "methods_and_checks": ["DFT, in supercells of 120 to 224 sites, with the screened hybrid HSE06, r²SCAN with 1/ε∞ of exact exchange (DD-r²SCAN), the middle-range hybrid HISS and plain r²SCAN. Each has its own band edges and its own curves, along the line between the two charges' minima. A small v is a vacancy. These missed their lab check: 20 in HSE06, mostly in GaN, were too large by 0.17 eV on average (53% of their mean), as an offset and not a factor, though changes within a host were good to 28%."], "members": [{"member": "Mo_Ge in germanium", "note": "Its own record has further notes."}, {"member": "Mo_Si in silicon", "r²SCAN": 0.05}, {"member": "Mo_Si in 4H-SiC", "note": "It lies on the quasi-cubic site of Si. Its own record has further notes.", "HSE06": 0.27, "DD-r²SCAN": 0.31, "HISS": 0.33, "r²SCAN": 0.23}, {"member": "Mo_C in diamond", "HSE06": 0.03, "DD-r²SCAN": 0.03, "HISS": 0.03, "r²SCAN": 0.03}]}, {"quantity": "the classical barrier to capturing an electron, in eV, where the level is in the gap and the curves give one under 2.5", "methods_and_checks": ["DFT, in supercells of 120 to 224 sites, with the screened hybrid HSE06, r²SCAN with 1/ε∞ of exact exchange (DD-r²SCAN), the middle-range hybrid HISS and plain r²SCAN. Each has its own band edges and its own curves, along the line between the two charges' minima. A small v is a vacancy. These missed their lab check: half of 16 in HSE06 were 0.12 to 2.3 eV where the measured activation energy is under 0.09, so a high one doesn't show that the real capture is slow."], "members": [{"member": "Mo_Ge in germanium", "note": "Its own record has further notes.", "HSE06": 0.0, "HISS": 0.0}, {"member": "Mo_Si in silicon", "HSE06": 0.01, "DD-r²SCAN": 0.0}, {"member": "Mo_Si in 4H-SiC", "note": "It lies on the quasi-cubic site of Si. Its own record has further notes.", "HSE06": 0.04, "DD-r²SCAN": 0.0, "HISS": 0.0}, {"member": "Mo_C in diamond", "note": "HSE06's is over 2.5."}], "agreement": {"margin": 0.03, "all methods": {"on_each_member's_sign": {"agree": 0, "disagree": 0, "too_close_to_tell": 3}, "on_each_pair's_order": {"agree": 0, "disagree": 0, "too_close_to_tell": 2}}, "HISS against HSE06": {"on_each_member's_sign": {"agree": 0, "disagree": 0, "too_close_to_tell": 2}, "on_each_pair's_order": {"agree": 0, "disagree": 0, "too_close_to_tell": 1}, "mean_difference": -0.02, "mean_absolute_difference_as_percent_of_the_mean_size": null, "mean_absolute_difference_in_changes_between_members_as_percent_of_their_mean_size": 100.0}, "DD-r²SCAN against HSE06": {"on_each_member's_sign": {"agree": 0, "disagree": 0, "too_close_to_tell": 2}, "on_each_pair's_order": {"agree": 0, "disagree": 0, "too_close_to_tell": 1}, "mean_difference": -0.025, "mean_absolute_difference_as_percent_of_the_mean_size": null, "mean_absolute_difference_in_changes_between_members_as_percent_of_their_mean_size": null}}}]}